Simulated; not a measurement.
{"formula": "KTiCl3", "space_group": "P1", "property": "refractive index and optical absorption", "method": {"name": "r²SCAN+U+rVV10 by independent particles, moved to HSE06's gap, without excitons, local fields, phonons or spin–orbit coupling", "program": "dft", "known_error": "We have no test on magnets, and in our tests on 54 other crystals with direct gaps over 1.2 eV, it missed the refractive index measured below the gap by 3% on average."}, "notes": ["In a magnet one shift for all transitions is crude, and those within an ion's own shell, which colour many such crystals, are missing.", "HSE06 can hold up moments and open a false gap in a compound that is really a metal, as many with one d electron or a mixed valence are.", "The onsets share the error of HSE06's gap. In our tests on 44 magnetic insulators of 3d metals, HSE06 missed the measured gap, mostly an edge of absorption, by 0.7 eV on average, and was usually too wide.", "The remaining notes are on the crystal's structure and ground state.", "In our tests on five chlorides and bromides, the gap in r²SCAN with a U was up to 1.5 eV too narrow.", "r²SCAN+U+rVV10 can choose the wrong magnetic order, or give one to a crystal that really has none.", "With a U, an order of the d orbitals can distort a crystal far more than it really does."], "caution": "Some of these results are doubtful; see the notes after them.", "values": {"refractive_index_at_long_wavelengths": 1.74, "electronic_permittivity": 3.03, "refractive_index_at_589_nm": 1.78, "refractive_index_at_589_nm_by_polarisation": {"at 53° from b": 1.73, "at 24° from c": 1.75, "along a": 1.86}, "birefringence_at_long_wavelengths": 0.091, "birefringence_at_589_nm": 0.122, "abbe_number": null, "onset_of_direct_absorption_at_1_per_μm_eV": 2.61, "onset_above_band_gap_eV": 0.21, "direct_absorption_at_589_nm_per_μm": 0, "efficiency_of_an_ideal_solar_cell_0.5_μm_thick_by_direct_absorption_percent": 3.3}, "structure": {"cell": {"a": 6.321, "b": 11.806, "c": 11.939, "alpha": 60.59, "beta": 89.99, "gamma": 89.98}, "sites": [["K", "1a", 0, 0, 0], ["K", "1a", 0.0004, 0.3388, 0.3195], ["K", "1a", 0.0103, 0.6608, 0.6597], ["K", "1a", 0.4973, 0.3238, 0.6746], ["K", "1a", 0.4965, 0.6643, 0.9899], ["K", "1a", 0.5065, 0.0061, 0.3323], ["Ti", "1a", 0.1582, 0.3316, 0.9967], ["Ti", "1a", 0.3642, 0.9998, 0.6623], ["Ti", "1a", 0.3716, 0.6654, 0.3292], ["Ti", "1a", 0.6447, 0.3322, 0.9959], ["Ti", "1a", 0.8502, 0.9989, 0.6634], ["Ti", "1a", 0.8572, 0.6645, 0.3303], ["Cl", "1a", 0.1079, 0.0328, 0.484], ["Cl", "1a", 0.1077, 0.1441, 0.7], ["Cl", "1a", 0.1091, 0.8176, 0.8087], ["Cl", "1a", 0.1146, 0.6912, 0.1525], ["Cl", "1a", 0.1153, 0.8169, 0.3577], ["Cl", "1a", 0.1165, 0.4848, 0.4802], ["Cl", "1a", 0.3999, 0.506, 0.833], ["Cl", "1a", 0.4005, 0.1677, 0.9835], ["Cl", "1a", 0.4008, 0.3239, 0.1692], ["Cl", "1a", 0.6071, 0.9754, 0.8428], ["Cl", "1a", 0.608, 0.8439, 0.6343], ["Cl", "1a", 0.609, 0.1814, 0.5091], ["Cl", "1a", 0.6152, 0.5207, 0.2862], ["Cl", "1a", 0.6146, 0.6279, 0.5135], ["Cl", "1a", 0.6158, 0.8503, 0.1843], ["Cl", "1a", 0.8998, 0.1598, 0.1578], ["Cl", "1a", 0.9002, 0.4937, 0.0071], ["Cl", "1a", 0.9007, 0.3407, 0.8264]], "relaxed_in": "r²SCAN+U+rVV10 (U = 1.4 eV on Ti)", "starting_structure": "a calculated one from the Materials Project"}, "ground_state": {"method": "r²SCAN+U+rVV10", "program": "dft", "energy_above_hull_meV_per_atom": 10, "magnetic_order": "antiferromagnetic", "kind_of_order_is_decided_in_this_method": false}, "notes_on_the_results": {"notes": ["Every transition is moved up by 0.56 eV, which makes the least direct gap 2.41 eV, as in HSE06. That is also its band gap, to within 0.02 eV.", "The transition across r²SCAN+U+rVV10's least direct gap is forbidden or nearly so: its Kane energy 2|p|²/m is under 0.01 eV. No transition at that point up to 3.0 eV higher has a mean Kane energy of 1 eV.", "Some polarisation reaches 1 per μm at 2.57 eV, but from 2.66 to 3.28 eV none does, and only at 4.49 eV do they all. The first polarisation lies along a and the last at 3° from c, 89° apart. In between, the strongest absorption falls back to 0.01 per μm, at 3.14 eV.", "Up to 9 eV, the mean ε₂, smoothed by 0.1 eV, has 5 peaks, of which the lowest in energy and the most prominent are 0.40 at 3.4 eV, 0.57 at 3.8 eV, 0.47 at 4.9 eV and 3.9 at 8.3 eV.", "The mean index rises by 0.0478 from 656 to 486 nm, for an Abbe number of 16.3, which doesn't count, since the crystal absorbs at or near those wavelengths.", "Sunlight (AM1.5G) offers 7.5 mA/cm² above the band gap of 2.40 eV, of which a film 500 nm thick on a mirror, with no reflection at its front, absorbs 1.7. With only the radiative loss of a perfect absorber with that gap, a film's efficiency would be 3.3%.", "A weaker band lies below the main absorption, and the onset at 1 per μm may be either's.", "The remaining notes are on the crystal's structure and ground state.", "The crystal's relaxation began in space group P6_3 with 30 atoms in the primitive cell, and didn't keep that symmetry.", "Started from a learned potential's guess instead, DFT relaxes the crystal into another form, with space group P1 and 25.73 Å³ per atom, which is 6 meV per atom lower.", "The crystal lies 10 meV per atom above another structure of this formula, one from our own calculations in space group Pnma."]}, "run_times": {"this_property": ["HSE06 single point with band energies (60 atoms, 4 k-points, bands at 2 k-points, spin-polarised): 4.1 min on 32 vCPUs (AMD EPYC).", "r²SCAN+U+rVV10 single point with independent-particle optics (60 atoms, 36 k-points, 338 empty bands, k·p interpolation between the k-points, spin-polarised): 3.7 h on 32 vCPUs (Intel Xeon).", "r²SCAN+U+rVV10 single point with independent-particle optics (60 atoms, 36 k-points, 1 k-point for the optics, 164 empty bands, spin-polarised): 45 min on 16 vCPUs (AMD EPYC).", "Together these used 132 vCPU-hours."]}}